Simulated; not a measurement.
{"formula": "La3Y13O24", "space_group": "P1", "property": "refractive index and optical absorption", "method": {"name": "r²SCAN by independent particles, moved to HSE06's gap, without excitons, local fields, phonons or spin–orbit coupling", "program": "dft", "known_error": "In our tests on 54 crystals with direct gaps over 1.2 eV, it missed the refractive index measured below the gap by 3% on average, while Abbe numbers were about a quarter too high, and absorption near the edge was often only half the measured."}, "notes": ["r²SCAN misplaces the f levels of La, so the transitions from or to them are unreliable.", "The remaining notes are on the crystal's structure and ground state.", "The gap in r²SCAN is typically 20 to 30% too narrow, by our tests."], "structure": {"cell": {"a": 9.263, "b": 9.329, "c": 9.332, "alpha": 109.59, "beta": 109.28, "gamma": 109.35}, "sites": [["La", "1a", 0, 0, 0], ["La", "1a", 0.0277, 0.2178, 0.7434], ["La", "1a", 0.8031, 0.5248, 0.7754], ["Y", "1a", 0.0298, 0.7141, 0.2499], ["Y", "1a", 0.0654, 0.5035, 0.5595], ["Y", "1a", 0.251, 0.4723, 0.2846], ["Y", "1a", 0.2784, 0.2477, 0.5244], ["Y", "1a", 0.2828, 0.7508, 0.0289], ["Y", "1a", 0.315, 0.0319, 0.7738], ["Y", "1a", 0.4907, 0.9922, 0.4887], ["Y", "1a", 0.5254, 0.7843, 0.8089], ["Y", "1a", 0.5292, 0.2795, 0.3062], ["Y", "1a", 0.5603, 0.4986, 0.061], ["Y", "1a", 0.7414, 0.9621, 0.2731], ["Y", "1a", 0.7752, 0.7443, 0.5192], ["Y", "1a", 0.777, 0.2506, 0.036], ["O", "1a", 0.0053, 0.2168, 0.4729], ["O", "1a", 0.0113, 0.491, 0.3025], ["O", "1a", 0.0199, 0.2714, 0.0092], ["O", "1a", 0.0481, 0.9669, 0.7537], ["O", "1a", 0.0521, 0.4916, 0.7968], ["O", "1a", 0.0568, 0.7879, 0.05], ["O", "1a", 0.2348, 0.9761, 0.4935], ["O", "1a", 0.2585, 0.221, 0.2672], ["O", "1a", 0.2725, 0.7852, 0.7898], ["O", "1a", 0.2908, 0.716, 0.2663], ["O", "1a", 0.3218, 0.2912, 0.7936], ["O", "1a", 0.3216, 0.5208, 0.5624], ["O", "1a", 0.5067, 0.7047, 0.0151], ["O", "1a", 0.5075, 0.5187, 0.2849], ["O", "1a", 0.5156, 0.0172, 0.2525], ["O", "1a", 0.5337, 0.2354, 0.0565], ["O", "1a", 0.5392, 0.2655, 0.5557], ["O", "1a", 0.5539, 0.0152, 0.757], ["O", "1a", 0.7268, 0.7386, 0.744], ["O", "1a", 0.7357, 0.9749, 0.5239], ["O", "1a", 0.7688, 0.4758, 0.9984], ["O", "1a", 0.7748, 0.0185, 0.0664], ["O", "1a", 0.8069, 0.5049, 0.5045], ["O", "1a", 0.8188, 0.7588, 0.2952]], "relaxed_in": "r²SCAN", "starting_structure": "a guess, made by putting other elements into another crystal's structure, and relaxing or resizing it with learned potentials"}, "values": {"refractive_index_at_long_wavelengths": 1.9, "electronic_permittivity": 3.62, "refractive_index_at_589_nm": 1.93, "birefringence_at_long_wavelengths": 0.001, "birefringence_at_589_nm": 0.001, "abbe_number": 42, "onset_of_direct_absorption_at_1_per_μm_eV": 5.46, "onset_above_band_gap_eV": 0.11, "onset_of_direct_absorption_at_10_per_μm_eV": 6.21, "direct_absorption_at_589_nm_per_μm": 0, "efficiency_of_an_ideal_solar_cell_0.5_μm_thick_by_direct_absorption_percent": 0.0}, "ground_state": {"method": "r²SCAN", "program": "dft", "energy_above_hull_meV_per_atom": 16, "magnetic_order": "none"}, "notes_on_the_results": {"notes": ["Every transition is moved up by 1.02 eV, which makes the least direct gap 5.42 eV, as in HSE06. The band gap in HSE06 is 5.34 eV, and without phonons nothing is absorbed between the two.", "The transition across r²SCAN's least direct gap, at Γ, is allowed: its Kane energy 2|p|²/m is 1.34 eV, as a mean over polarisations. That is summed over the 2 transitions within about 0.03 eV of the lowest.", "The polarisations' onsets lie close together: their spread, from where one reaches 1 per μm to where all do, is 0.03 eV.", "Up to 12 eV, the mean ε₂, smoothed, has a peak of 5.7 at 10.8 eV.", "The onsets share the error of HSE06's gap. In our tests on crystals other than halides to which it gave 4 to 6 eV, HSE06 missed 14 measured band gaps by 0.4 eV on average, nearly always too narrow, and 28 edges of absorption by as much, either way."]}, "run_times": {"this_property": ["HSE06 single point with band energies (40 atoms, 2×2×2 k-mesh, bands at 1 k-point): 39 s on 32 vCPUs (AMD EPYC).", "r²SCAN single point with independent-particle optics, 2 runs (40 atoms, 3×3×3 k-mesh): 60 s (1 k-point for the optics, 173 empty bands) and 23 min (229 empty bands) on 16 vCPUs (AMD EPYC).", "Together these used 6.6 vCPU-hours."]}}